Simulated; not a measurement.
{"formula": "NaCa2Si3O8(OH)", "space_group": "P-1", "property": "point defect", "of": {"defect": "V on Ca's site", "site_is_one_of": [["Ca", "2i", 0.3572, 0.9049, 0.1441], ["Ca", "2i", 0.3588, 0.4159, 0.1528]]}, "method": {"name": "r²SCAN supercell at one k-point, searched from several starting structures in PBEsol, corrected for its size, and set against HSE06's band edges", "program": "VASP 6.6.1, with our DFT code for the band edges and the permittivity, and pydefect 0.10.1 for the correction", "known_error": "Twenty-nine levels of Ti to Cu, nearly all in tetrahedral semiconductors, were 0.2 eV from measured ones on average, but both in gaps of over 3.5 eV were 0.8 too high; formation energies were 0.5 eV off for Schottky and Frenkel pairs, nearly all in halides, and a like calculation of neutral oxygen vacancies was 0.8 eV off."}, "notes": ["Charges from +3 to −1 were calculated, in a supercell of 96 atoms whose images lie 10.0 Å apart. There, at one mean-value k-point, away from Γ, VASP relaxed 27 defect structures with PBEsol, and then, with r²SCAN, the best at each charge that the defect held. A relaxation stops, often at its first step in the second functional, once it is predicted to gain under 4 meV more in the first or 8 meV in the second, and that gain is counted. One that runs out of steps may have up to 50 meV left. The size correction (after Kumagai and Oba) uses a static permittivity of 5.9 to 8.0 by axis.", "Only the nearest neighbours are listed, so longer bonds may be left out.", "The remaining notes are on the crystal's structure and ground state.", "The gap in r²SCAN is typically 20 to 30% too narrow, by our tests."], "caution": "Some of these results are doubtful; see the notes after them.", "structure": {"cell": {"a": 7.027, "b": 7.033, "c": 7.971, "alpha": 102.44, "beta": 95.27, "gamma": 90.71}, "sites": [["Na", "2i", 0.1579, 0.2444, 0.4459], ["Ca", "2i", 0.3572, 0.9049, 0.1441], ["Ca", "2i", 0.3588, 0.4159, 0.1528], ["H", "2i", 0.032, 0.1354, 0.1639], ["Si", "2i", 0.1536, 0.5466, 0.784], ["Si", "2i", 0.1637, 0.0989, 0.7797], ["Si", "2i", 0.3552, 0.7645, 0.5486], ["O", "2i", 0.0405, 0.9946, 0.1858], ["O", "2i", 0.0431, 0.3464, 0.1808], ["O", "2i", 0.1137, 0.3085, 0.7346], ["O", "2i", 0.2256, 0.5895, 0.6022], ["O", "2i", 0.2263, 0.9644, 0.5986], ["O", "2i", 0.3224, 0.6038, 0.9388], ["O", "2i", 0.3267, 0.1125, 0.936], ["O", "2i", 0.3746, 0.7132, 0.3458], ["O", "2i", 0.4461, 0.2028, 0.3296]], "relaxed_in": "r²SCAN", "starting_structure": "a measured one from the Crystallography Open Database"}, "values": {"stable_charges": null, "transition_levels": null, "formation_energy_with_fermi_level_at_valence_band_top_eV": null, "formation_energy_with_fermi_level_in_mid_gap_eV": null}, "ground_state": {"method": "r²SCAN", "program": "our DFT code", "energy_above_hull_meV_per_atom": 0, "magnetic_order": "none"}, "notes_on_the_results": {"notes": ["The band edges are HSE06's, by our DFT code, 6.8 eV apart. Aligned by the mean electrostatic potential, HSE06's valence-band top lies 0.81 eV below r²SCAN's, and its conduction-band bottom 0.28 eV above r²SCAN's, whose gap is 5.66 eV with the supercell's settings. Unless it is said below, a deep level stays put while those edges move, so its depth changes by that edge's shift.", "The defect's levels aren't settled, since at a charge of +3, +1 and −1 a run didn't finish or didn't settle.", "The study goes on without counting those runs of the defect, so none of the numbers below is settled. That leaves no calculated state at a charge of +3 and −1, though one there may be stable. It may lie far lower, so any formation energy below may be far too high, and any charge beyond those that were calculated is a guess. As the Fermi level rises through the gap, the defect's charge goes from +2 to +1, then 0. (+2/+1) lies 1.35 eV above the valence-band top and 5.40 eV below the conduction-band bottom. (+1/0) lies 3.44 eV above the valence-band top and 3.32 eV below the conduction-band bottom.", "At a charge of +2, with one unpaired electron and 91% of the atoms' spin on one V, it has 6 O at 1.87 to 2.16 Å, where Ca had 6 O at 2.31 to 2.43 Å. At a charge of +1, with two unpaired electrons and 98% of the atoms' spin on one V, it has 6 O at 2.00 to 2.21 Å, where Ca had 6 O at 2.31 to 2.43 Å. At a charge of 0, with three unpaired electrons and 99% of the atoms' spin on one V, it has 6 O at 2.17 to 2.30 Å, where Ca had 6 O at 2.31 to 2.43 Å.", "Formation energy, not settled: 1.56 eV with the Fermi level in mid-gap (−3.17 eV at the valence-band top and 1.62 eV at the conduction-band bottom), under the conditions of growth that favour the defect most, with chemical potentials, counted from the elements at 0 K, of −3.38 eV for V and −4.92 eV for Ca, in equilibrium with H₂ gas at 1000 K and 1 bar, solid CaSiO₃ from the Materials Project and solid NaVSi₂O₆. Where the energy is below zero, the defect would form until it had moved the Fermi level.", "At a charge of 0 the defect can capture a hole from the valence-band top, which frees 3.44 eV. Its luminescence isn't settled, since its levels aren't, so these numbers are only for information. The atoms then move, by 2.3 amu^½ Å in mass-weighted distance, and give 1.23 eV to phonons, so the emission peaks at 2.20 eV. Of that relaxation, 0.41 eV is the correction for the cell's size, mostly for the ions' polarisation beyond it. The motion and its forces are only those within the cell. By the forces that set off that motion, the phonons' mean energy is 83 meV, and so the Huang–Rhys factor is 15. That makes the band 0.76 eV wide at half its height in the cold, and 0.79 eV at 300 K. The two states' parabolas cross 0.98 eV up, which is the classical barrier to capture without light. Any error in HSE06's gap passes into these energies.", "At a charge of +3 and +1 at least one starting structure didn't settle, or rearranged the whole cell, and is left out. It didn't settle on every site, so a lower one may have been missed. Where V has a partly filled d or f shell, its levels are less sure, since r²SCAN misplaces such a shell."]}, "run_times": {"this_property": ["Our DFT code, r²SCAN single point (32 atoms, 24 k-points): 13 s on 4 vCPUs (Intel Xeon 6975P-C).", "Our DFT code, HSE06 single point with band energies (32 atoms, 18 k-points, bands at 3 k-points): 2.7 min on 16 vCPUs (AMD EPYC).", "Our DFT code, r²SCAN single point with band energies (32 atoms, 48 k-points, bands at 4 k-points): 10 s on 16 vCPUs (AMD EPYC).", "Our DFT code, r²SCAN DFPT Γ-point phonons, permittivity and Born charges with their ground state (32 atoms, 24 k-points, further k-points of its own for the field's response): 69 s on 16 vCPUs (AMD EPYC).", "pydefect, finite-size charge corrections, 21 runs: 2 to 4 s each on 4 vCPUs (AMD EPYC), summing to 52 s.", "Its runs, timed or not, include those on the perfect crystal, and any on an element, but not those behind its hull of competing phases."]}}